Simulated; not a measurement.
{"material": "amorphous SiO₂/largely crystalline HfO₂ with an oxide layer of 50% Al and 50% Dy, at 3.6×10¹⁴ cations/cm²", "family": "thinner and thicker dipole layers between amorphous silica and largely crystalline hafnia", "design": {"dopant": "Al", "codopant": "Dy", "share": 50, "cations": 4}, "added_cations_1e14_per_cm2": {"Al": 1.81, "Dy": 1.81}, "method": "Learned potentials made this structure. NEP89 quenched the two films, and PET-MAD relaxed them, and then, with every mass set to 25 u, melted the middle of the stack at 5000 K, held it at 3200 K for 4.5 ps, cooled it to 1400 K in 9 ps and then to 100 K, and relaxed it. r²SCAN in our DFT code at 500 eV (PAW, Γ point, dipole correction) then relaxed it for up to 12 steps, towards 0.12 eV/Å. Atoms tagged 0 stayed where the potentials put them, and those tagged 2 moved as one body. The undoped stacks' and crystalline oxides' values were calculated beforehand in our DFT code, with the same PAW files. A threshold shift is the vacuum step of a blank, which is the same stack with a layer of HfO₂, less this stack's. The learned potential is poor for open 4f shells, so it melted Y in place of Dy, and only the DFT relaxation tells the two apart. There Dy is trivalent, with its 4f electrons held in the core, so their levels are left out of the gap. The blank's layer has as many cations as this one. What HSE06 adds to the blank is taken from a blank with eight. No cell was tested for whether bonds still join the silica to the hafnia.", "check_against_measurements": "At this dose the method failed its check. With La, Al and Y, mean shifts from the blank were 0.165 V off, where predicting no shift gives 0.166, though the three came out in the measured order. From the stack with no layer, which wasn't the check's zero, they were 0.05 V off. The measured values were interpolated or scaled from other doses, and the other elements and quantities are unchecked at this one. Measured with Al alone, in other stacks: +40 mV for each 10¹⁴/cm² (Suarez-Segovia et al., IEEE Electron Device Letters), and +0.12 V for 0.56 nm of its oxide (Zheng et al., IEEE Transactions on Electron Devices, 2022). Measured with Dy alone, in other stacks: about −0.25 V from a 1 nm cap, of which an unknown share reached the interface (Van Elshocht et al., Journal of Vacuum Science and Technology B 27, 209, 2009).", "limits": "There is no silicon channel, gate metal or fixed charge, and the layer was put at the interface by hand. The potentials have no explicit long-range electrostatics. PET-MAD's energies favour large dipoles more than r²SCAN's do, so it probably exaggerates differences between layers. The slab's free faces can set its gap. The melt's height is fixed by an assumed volume for each oxide, which the added thickness mostly repeats.", "note": "This is one small glass. Its step scatters from glass to glass by 0.6 to 1.2 V, depending on the layer, so only the mean of many is a prediction. A state's shares are as our DFT code divides it among the atoms, and another division would give other shares.", "caution": "Some of these results are doubtful; see the notes after them.", "zero_of_the_shifts": "The blank only adds HfO₂ to HfO₂, which should shift nothing, yet its vacuum step lies 0.21 ± 0.05 V from that of the stack with no layer, for an unknown cause. So the zero of these shifts is unsure by about that much, and those from the blank were mostly more negative than the measured ones. This layer's mean shift is negative from the blank and positive from the stack with no layer, so the calculation doesn't show which way it moves a threshold.", "threshold_shift_of_all_cells_V": {"mean": -0.112, "standard_error": 0.088, "cells": 124, "mean_from_the_stack_with_no_layer": 0.103}, "r2SCAN": {"vacuum_step_hafnia_less_silica_eV": -1.971, "slab_gap_eV": 4.129, "highest_filled_state_shares": {"Si": 0.03, "O": 0.95, "Hf": 0.01, "Al": 0.01, "Dy": 0.01}, "lowest_empty_state_shares": {"Si": 0.0, "O": 0.4, "Hf": 0.6, "Al": 0.0, "Dy": 0.0}, "threshold_shift_V": 0.904, "largest_force_left_eV_per_angstrom": 0.031, "dopants": {"Al": {"effective_coordination_number": 3.78, "oxygen_bond_angstrom": 1.768, "share_of_its_oxygens_on_Si": 0.62, "share_of_its_oxygens_on_Hf": 0.62}, "Dy": {"effective_coordination_number": 5.26, "oxygen_bond_angstrom": 2.288, "share_of_its_oxygens_on_Si": 0.17, "share_of_its_oxygens_on_Hf": 0.83}}, "Si_O_Si_bridges": 43, "oxygens_on_one_Si": 10, "O_O_bonds": 0}, "structure_from_the_learned_potentials": {"cell_angstrom": [10.5, 10.5, 28.0], "elements": "Si Si Si O O Si O Si O O O O O Si O Si O Si O O O Si O O Si O O O O O Si Si Si O Si Si O Si O O O O Si O Si O O O O O Si Si O O O Si Si O O O Si O O Si O O O O O O O O Hf O O O Hf O O O O O O O O O O O Hf Hf O O O O Hf O Hf Hf Hf Hf Hf O O O O Hf O Hf O Hf Hf O O O O Hf O O Hf O Hf Hf Hf O O Hf Hf O Hf Hf O O O O Hf O O O O O O O O O Al O O O O O Dy Al O Dy", "tags": "1000001001111010101000100000111111001100000110100011111111101111011010001222122122122221111112211121212112121222112111222112211122122121112212211111111111", "positions_angstrom": [[3.165, 4.743, 11.324], [4.351, 6.326, 9.048], [2.448, 8.462, 8.199], [2.838, 4.144, 6.359], [7.627, 9.33, 5.501], [5.653, 1.527, 7.949], [5.459, 0.387, 9.068], [7.677, 0.293, 6.196], [6.146, 0.677, 6.629], [1.828, 4.302, 10.616], [6.662, 8.125, 11.987], [3.876, 6.016, 10.57], [3.146, 5.29, 12.862], [7.079, 5.138, 6.302], [8.857, 10.184, 12.342], [1.261, 4.443, 6.609], [9.839, 3.703, 10.4], [0.442, 7.311, 6.55], [4.493, 8.936, 10.812], [1.574, 8.473, 6.816], [0.241, 3.421, 5.808], [9.214, 2.897, 6.124], [9.136, 5.272, 14.967], [8.537, 1.519, 5.465], [8.112, 7.9, 6.131], [5.745, 7.101, 8.89], [7.882, 7.853, 7.752], [10.353, 6.924, 8.001], [8.681, 6.668, 12.728], [0.687, 0.023, 11.232], [0.042, 7.585, 9.503], [9.606, 10.208, 10.867], [7.373, 6.662, 11.813], [0.152, 6.182, 10.285], [7.291, 6.694, 8.741], [4.309, 4.074, 7.038], [4.892, 9.847, 13.248], [9.297, 10.216, 13.943], [3.362, 9.729, 8.547], [4.557, 2.524, 7.35], [8.149, 4.062, 5.74], [8.451, 0.153, 7.614], [8.473, 1.536, 8.482], [9.554, 8.729, 10.139], [4.235, 10.207, 9.836], [7.405, 5.312, 7.893], [1.465, 8.348, 9.476], [3.285, 7.091, 8.113], [7.002, 2.208, 8.552], [9.685, 7.836, 5.697], [5.155, 8.607, 12.292], [9.793, 5.906, 13.626], [7.843, 6.502, 10.239], [3.972, 3.359, 11.458], [0.389, 2.311, 12.398], [1.041, 0.881, 12.573], [4.036, 1.852, 12.055], [9.018, 0.917, 9.927], [2.676, 1.055, 12.902], [4.376, 4.826, 8.472], [9.75, 3.421, 12.042], [6.34, 5.508, 12.288], [5.251, 1.911, 13.07], [0.503, 4.661, 9.784], [0.984, 4.418, 8.229], [3.747, 0.94, 10.743], [0.421, 0.088, 13.85], [9.368, 2.627, 7.722], [10.32, 10.138, 16.824], [7.318, 6.586, 5.567], [1.026, 5.926, 5.971], [5.529, 4.662, 6.112], [1.011, 10.018, 18.439], [3.877, 6.496, 20.712], [6.364, 1.249, 22.472], [3.877, 9.995, 20.714], [6.691, 3.015, 18.292], [6.406, 6.496, 20.515], [1.159, 6.492, 20.536], [5.339, 4.694, 18.734], [6.363, 4.747, 22.469], [3.564, 1.242, 22.532], [5.262, 1.357, 18.9], [8.804, 8.243, 22.535], [1.118, 4.742, 22.492], [6.364, 8.252, 22.465], [9.133, 2.989, 20.72], [8.311, 3.099, 12.646], [6.361, 10.041, 18.382], [2.48, 7.082, 13.977], [2.358, 1.044, 18.324], [0.19, 6.579, 16.783], [5.52, 6.427, 16.773], [6.406, 10.003, 20.511], [2.416, 6.493, 22.115], [8.576, 0.92, 14.845], [1.327, 6.657, 18.41], [9.29, 4.86, 16.933], [10.251, 1.24, 21.015], [9.16, 1.424, 16.764], [7.657, 9.994, 22.1], [2.882, 8.857, 14.805], [1.16, 9.994, 20.534], [5.385, 2.934, 16.737], [3.07, 5.999, 17.918], [2.415, 2.991, 22.115], [4.93, 10.082, 16.998], [10.248, 4.74, 21.018], [5.462, 8.167, 18.849], [7.656, 6.493, 22.102], [2.415, 9.993, 22.116], [9.133, 9.991, 20.718], [2.28, 8.532, 18.026], [10.489, 2.976, 16.816], [6.408, 2.992, 20.512], [1.244, 2.892, 18.386], [0.268, 4.759, 18.757], [7.917, 4.619, 18.551], [7.656, 2.99, 22.101], [3.564, 8.243, 22.531], [4.995, 4.745, 20.996], [4.284, 4.796, 16.655], [6.627, 6.352, 18.399], [1.161, 2.987, 20.533], [3.879, 2.994, 20.716], [9.341, 8.246, 16.637], [3.967, 1.482, 17.163], [5.276, 4.581, 14.699], [4.994, 8.247, 20.994], [4.996, 1.245, 20.995], [3.209, 6.174, 15.456], [1.12, 8.244, 22.492], [8.802, 4.74, 22.533], [0.546, 6.91, 13.868], [10.249, 8.243, 21.017], [8.205, 6.622, 17.182], [10.38, 1.319, 18.869], [7.702, 1.213, 18.131], [1.12, 1.244, 22.492], [8.806, 1.239, 22.534], [7.974, 3.17, 16.43], [9.134, 6.492, 20.723], [3.563, 4.744, 22.53], [3.402, 1.091, 15.4], [4.938, 5.586, 13.323], [10.416, 4.718, 12.741], [10.363, 8.274, 18.875], [7.787, 9.127, 17.459], [2.885, 3.355, 17.325], [4.449, 7.337, 13.081], [6.842, 2.955, 14.194], [3.536, 10.399, 14.201], [9.072, 8.835, 14.755], [3.997, 8.035, 16.843]]}, "structure_after_r2SCAN": {"cell_angstrom": [10.5, 10.5, 28.0], "elements": "Si Si Si O O Si O Si O O O O O Si O Si O Si O O O Si O O Si O O O O O Si Si Si O Si Si O Si O O O O Si O Si O O O O O Si Si O O O Si Si O O O Si O O Si O O O O O O O O Hf O O O Hf O O O O O O O O O O O Hf Hf O O O O Hf O Hf Hf Hf Hf Hf O O O O Hf O Hf O Hf Hf O O O O Hf O O Hf O Hf Hf Hf O O Hf Hf O Hf Hf O O O O Hf O O O O O O O O O Al O O O O O Dy Al O Dy", "tags": "1000001001111010101000100000111111001100000110100011111111101111011010001222122122122221111112211121212112121222112111222112211122122121112212211111111111", "positions_angstrom": [[3.14, 4.808, 11.307], [4.351, 6.326, 9.048], [2.448, 8.462, 8.199], [2.838, 4.144, 6.359], [7.627, 9.33, 5.501], [5.653, 1.527, 7.949], [5.498, 0.351, 9.037], [7.677, 0.293, 6.196], [6.146, 0.677, 6.629], [1.816, 4.304, 10.621], [6.712, 8.26, 11.888], [3.831, 6.081, 10.553], [3.165, 5.387, 12.831], [7.079, 5.138, 6.302], [8.914, 10.285, 12.295], [1.261, 4.443, 6.609], [9.805, 3.763, 10.357], [0.442, 7.311, 6.55], [4.464, 9.015, 10.812], [1.574, 8.473, 6.816], [0.241, 3.421, 5.808], [9.214, 2.897, 6.124], [9.268, 5.498, 14.875], [8.537, 1.519, 5.465], [8.112, 7.9, 6.131], [5.745, 7.101, 8.89], [7.882, 7.853, 7.752], [10.353, 6.924, 8.001], [8.709, 6.818, 12.659], [0.744, 0.095, 11.162], [0.046, 7.605, 9.494], [9.657, 10.259, 10.827], [7.409, 6.787, 11.742], [0.191, 6.214, 10.286], [7.291, 6.694, 8.741], [4.309, 4.074, 7.038], [4.984, 9.962, 13.209], [9.378, 10.356, 13.874], [3.362, 9.729, 8.547], [4.557, 2.524, 7.35], [8.149, 4.062, 5.74], [8.451, 0.153, 7.614], [8.473, 1.536, 8.482], [9.583, 8.774, 10.124], [4.238, 10.254, 9.803], [7.405, 5.312, 7.893], [1.472, 8.358, 9.476], [3.285, 7.091, 8.113], [7.002, 2.208, 8.552], [9.685, 7.836, 5.697], [5.213, 8.724, 12.241], [9.865, 6.067, 13.491], [7.92, 6.567, 10.199], [4.023, 3.47, 11.406], [0.369, 2.388, 12.332], [1.08, 0.988, 12.483], [4.077, 1.96, 11.972], [9.045, 0.959, 9.912], [2.716, 1.176, 12.794], [4.376, 4.826, 8.472], [9.733, 3.508, 11.996], [6.355, 5.646, 12.161], [5.258, 2.002, 13.032], [0.504, 4.69, 9.77], [0.984, 4.418, 8.229], [3.803, 1.056, 10.65], [0.5, 0.202, 13.777], [9.368, 2.627, 7.722], [10.534, 10.383, 16.636], [7.318, 6.586, 5.567], [1.026, 5.926, 5.971], [5.529, 4.662, 6.112], [1.252, 10.286, 18.221], [4.098, 6.768, 20.494], [6.585, 1.522, 22.253], [4.098, 10.267, 20.496], [6.893, 3.247, 18.084], [6.627, 6.768, 20.296], [1.38, 6.764, 20.317], [5.541, 4.935, 18.51], [6.584, 5.019, 22.25], [3.785, 1.514, 22.314], [5.453, 1.613, 18.692], [9.024, 8.516, 22.316], [1.339, 5.014, 22.273], [6.585, 8.524, 22.246], [9.354, 3.261, 20.502], [8.302, 3.21, 12.615], [6.558, 10.287, 18.174], [2.545, 7.238, 13.873], [2.574, 1.326, 18.176], [0.442, 6.82, 16.579], [5.754, 6.666, 16.543], [6.626, 10.275, 20.292], [2.636, 6.765, 21.897], [8.681, 1.072, 14.764], [1.564, 6.928, 18.204], [9.495, 5.081, 16.795], [10.472, 1.513, 20.796], [9.374, 1.658, 16.623], [7.877, 10.266, 21.881], [2.956, 9.018, 14.688], [1.381, 10.266, 20.316], [5.594, 3.116, 16.502], [3.327, 6.298, 17.768], [2.636, 3.264, 21.896], [5.162, 10.342, 16.751], [10.469, 5.013, 20.799], [5.634, 8.424, 18.631], [7.877, 6.766, 21.883], [2.636, 10.265, 21.897], [9.354, 10.264, 20.5], [2.506, 8.801, 17.811], [10.703, 3.222, 16.614], [6.629, 3.264, 20.294], [1.451, 3.157, 18.176], [0.483, 5.022, 18.556], [8.101, 4.858, 18.376], [7.877, 3.262, 21.882], [3.784, 8.515, 22.313], [5.216, 5.018, 20.777], [4.476, 5.034, 16.495], [6.823, 6.617, 18.186], [1.382, 3.259, 20.314], [4.1, 3.266, 20.498], [9.57, 8.468, 16.535], [4.153, 1.71, 16.965], [5.37, 4.73, 14.561], [5.215, 8.519, 20.775], [5.217, 1.517, 20.776], [3.359, 6.362, 15.327], [1.34, 8.516, 22.274], [9.023, 5.012, 22.314], [0.626, 7.071, 13.638], [10.47, 8.515, 20.799], [8.458, 6.862, 17.079], [10.584, 1.584, 18.647], [7.905, 1.441, 17.973], [1.341, 1.517, 22.274], [9.027, 1.512, 22.315], [8.171, 3.38, 16.301], [9.354, 6.765, 20.504], [3.783, 5.017, 22.312], [3.394, 1.242, 15.295], [4.971, 5.714, 13.199], [10.421, 4.807, 12.666], [10.598, 8.54, 18.661], [8.021, 9.337, 17.389], [3.097, 3.609, 17.141], [4.505, 7.456, 13.01], [6.855, 3.047, 14.163], [3.601, 10.562, 14.096], [9.162, 8.975, 14.672], [4.214, 8.268, 16.617]]}, "notes_on_the_results": {"known_limit": "Where our DFT code holds a lanthanide's 4f shell in the core, it uses pslibrary's PAW files with an added f projector. That projector was set by agreement with VASP, so a repeat in VASP isn't wholly independent. "}, "run_times": ["melt and quench of 2 cells with the learned potential PET-MAD, 64 runs (154 atoms): 1,965 to 4,939 s each on 4 vCPUs (AMD EPYC, Intel Xeon).", "r²SCAN relaxation in our DFT code, 126 runs (154 atoms): 100 to 594 s each on 16 vCPUs (AMD EPYC, Intel Xeon).", "HSE06 single point in our DFT code, 4 runs (154 atoms): 413 to 609 s each on 16 vCPUs (AMD EPYC)."]}